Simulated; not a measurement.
{"formula": "AuScS2", "space_group": "R-3m", "property": "band gap", "method": {"name": "HSE06, without phonons or spin–orbit coupling, but for the values that name the coupling", "program": "dft", "known_error": "In our tests on 150 semiconductors to which it gave 1 to 4 eV, HSE06 missed the measured gap by 0.3 eV on average, and was up to about 1 eV too narrow in ionic ones."}, "notes": ["HSE06's band edges were sought on its k-mesh, at points where the ground state's bands lie at or near their edges, and where its own levels pointed to a narrower gap. So a place that symmetry doesn't fix is usually taken from those bands, and is only rough.", "The change that spin–orbit coupling makes to the gap is from HSE06 made self-consistent with it.", "In our tests on 16 gaps under 4 eV, HSE06 with the coupling was 0.2 eV narrower than measured on average, and it can be 1 eV narrower in an ionic crystal.", "Coordinates of k are in the reciprocal axes of the conventional cell."], "structure": {"cell": {"a": 3.793, "c": 21.913}, "sites": [["Au", "3a", 0, 0, 0], ["Sc", "3b", 0, 0, 0.5], ["S", "6c", 0, 0, 0.1044]], "relaxed_in": "r²SCAN", "starting_structure": "a calculated one, made by putting other elements into a structure from the Materials Project or the Crystallography Open Database and relaxing it with the learned potential PET-OMat"}, "values": {"band_gap_eV": 2.15, "gap_type": "indirect", "valence_top_at": "zone-boundary point k = (0, 0, 1.5)", "conduction_bottom_at": "near k = (0, 0.41, 1.42)", "least_direct_gap_eV": 3.11, "least_direct_gap_at": "zone-boundary point k = (0, 0, 1.5)", "band_gap_with_spin_orbit_eV": 2.01, "least_direct_gap_with_spin_orbit_eV": 2.97}, "ground_state": {"method": "r²SCAN", "program": "dft", "energy_above_hull_meV_per_atom": 24, "band_gap_eV": 1.41, "band_gap_with_spin_orbit_eV": 1.27, "magnetic_order": "none"}, "run_times": {"this_property": ["HSE06 single point with band energies, 2 runs (4 atoms): 8 s (49 k-points, bands at 3 k-points) and 15 s (196 k-points, bands at 5 k-points) on 16 vCPUs (AMD EPYC).", "HSE06+SOC single point with band energies (4 atoms, 49 k-points, bands at 3 k-points): 32 s on 16 vCPUs (AMD EPYC).", "Together these used 15 vCPU-minutes."]}}